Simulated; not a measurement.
{"material": "amorphous La₀.₆Al₀.₄O₁.₅ on monolayer MoS₂", "family": "amorphous insulators on monolayer channels", "design": {"channel": "MoS2", "host": "La", "guest": "Al", "share": 0.4, "nitrogen": 0}, "what": "one periodic stack of amorphous La₀.₆Al₀.₄O₁.₅ and monolayer MoS₂, with two interfaces", "formula": "Al18La26Mo12H8O70S24", "method": "A stack is periodic, with one perfect trigonal prismatic sheet of 12 formula units between the two faces of a film of the insulator. The film was melted and quenched alone by the learned potential PET-MAD, with every mass set to 25 u, and four hydrogens on each face, which extra anions balance (two H₂O in an oxide). Restraints kept it within 21 Å, the anions apart, and each hydrogen on an anion near its face. That potential, with D3's dispersion, laid the sheet on the film and set the stack's height. Then r²SCAN+rVV10 relaxed its atoms for up to about eight steps at Γ, and r²SCAN at one other k-point lined up the sheet and the film's middle by the potentials at their atoms. The insulator's edges are medians over 6 cells of the glass alone, which PET-MAD quenched and r²SCAN relaxed. They are from PBE0 with 1/ε∞ of exact exchange, in one snapshot of PET-MAD's zero-point and 300 K vibrations. The sheet is cut from the 2H crystal, as r²SCAN+rVV10 relaxes that. Its edges are the free sheet's in HSE06, each moved as spin–orbit coupling moves r²SCAN's. The code is our DFT code, but for the crystal, the spin–orbit shifts and the glass's ε∞, which are VASP's.", "check_against_measurements": {"summary": "This method failed its check, against 20 barriers for holes by photoemission on MoS₂ and WS₂ of one or more layers. A change of insulator was 1.31 eV off (root mean square), where 0.5 was allowed and predicting no change gives 1.28. The values were 1.0 eV off, and the worst, one each of TiO₂ and ZnO, 2.5 eV. Three changes of channel on silica were 0.95 eV off, against 0.57. Six conduction edges by internal photoemission were from 0.4 eV too low to 1.4 eV too high. These figures are from before hydrogen was tethered to the anions in the melt. The channel's gap, which the barrier for electrons subtracts, is unchecked, as are the density, the permittivity and the bonds.", "properties": {}}, "caveats": ["The barriers rest on the dipoles of the film's faces, which the potential and the assumed amount of hydrogen set, and the standard errors leave that out. The potential feels no long-range field, and nothing keeps a film unpolarised. So a stack's barriers are for the film's middle, between faces whose own can differ by 2 eV. An insulator that is grown on a sheet may meet it quite differently, and its screening of the sheet's gap isn't included.", "A stack has a gap if r²SCAN gives it over 0.3 eV at its one k-point. The others are averaged in, and the mean is unsound if they are the majority.", "By our own rule, a cell is partly crystallised if its cations' strongest Bragg peak is over half a perfect crystal's. Glassy ones have 0.15 to 0.4 of it, and some lie between.", "The hybrid's gaps of these glasses can miss those of real films by about 2 eV either way. Silica's is 9.9 eV against a measured 8.9 (Afanas'ev and Stesmans, 2000).", "The quick quench leaves defects in some films, such as molecules of water, or silicon with under four anions."], "this_stack": {"electron_barrier_ev": 3.324, "hole_barrier_ev": 0.556, "r2scan_gap_at_one_k_point_ev": 1.542}, "mean_of_all_stacks": {"electron_barrier_ev": 3.421, "hole_barrier_ev": 0.458, "percent_with_a_gap": 100.0}, "partly_crystallised": false, "strongest_bragg_peak_of_the_cations": 0.173, "closest_pair_across_without_hydrogen": {"atoms": "S–O", "angstrom": 3.0}, "hydrogens_on_no_anion": 0, "oxygens_with_two_or_more_hydrogens": 0, "quench_ps": 15.0, "structure_from_learned_potential": {"lattice_angstrom": [[11.0, 0.0, 0.0], [-5.5, 9.526, 0.0], [0.0, 0.0, 26.656]], "sites_fractional": [["Mo", 0.158, 0.6551, 0.0543], ["S", 0.825, 0.3216, 0.9965], ["S", 0.8256, 0.3228, 0.1131], ["Mo", 0.3249, 0.9888, 0.0548], ["S", 0.9908, 0.6549, 0.9962], ["S", 0.9904, 0.6561, 0.1122], ["Mo", 0.1589, 0.1555, 0.0545], ["S", 0.8254, 0.8223, 0.9962], ["S", 0.8257, 0.8224, 0.1129], ["Mo", 0.3256, 0.4881, 0.0547], ["S", 0.992, 0.1554, 0.9965], ["S", 0.992, 0.1551, 0.1129], ["Mo", 0.4933, 0.8231, 0.0541], ["S", 0.1581, 0.4876, 0.9964], ["S", 0.1576, 0.4877, 0.1129], ["Mo", 0.4921, 0.3231, 0.0551], ["S", 0.159, 0.9891, 0.996], ["S", 0.1582, 0.9886, 0.1128], ["Mo", 0.6598, 0.6552, 0.0546], ["S", 0.3259, 0.3222, 0.9963], ["S", 0.3251, 0.3211, 0.113], ["Mo", 0.8254, 0.9883, 0.0546], ["S", 0.4927, 0.6552, 0.9963], ["S", 0.494, 0.6579, 0.1123], ["Mo", 0.6588, 0.155, 0.055], ["S", 0.3257, 0.8228, 0.9957], ["S", 0.3265, 0.8227, 0.1122], ["Mo", 0.8238, 0.4879, 0.0545], ["S", 0.491, 0.1564, 0.9973], ["S", 0.4916, 0.1557, 0.1133], ["Mo", 0.9914, 0.8226, 0.0543], ["S", 0.6582, 0.4883, 0.9963], ["S", 0.6587, 0.489, 0.1131], ["Mo", 0.9912, 0.3211, 0.0547], ["S", 0.6596, 0.989, 0.9962], ["S", 0.6586, 0.988, 0.113], ["La", 0.5255, 0.9486, 0.4043], ["O", 0.9499, 0.4955, 0.2881], ["O", 0.5346, 0.7036, 0.2768], ["Al", 0.8835, 0.0671, 0.4889], ["La", 0.7807, 0.2892, 0.3182], ["O", 0.5833, 0.5691, 0.4152], ["O", 0.058, 0.0862, 0.7536], ["O", 0.0385, 0.0629, 0.3519], ["O", 0.2963, 0.1044, 0.4783], ["O", 0.472, 0.7231, 0.6235], ["O", 0.5572, 0.8177, 0.7287], ["La", 0.6237, 0.8348, 0.5517], ["O", 0.9538, 0.2282, 0.3032], ["Al", 0.513, 0.5502, 0.2475], ["La", 0.3669, 0.9811, 0.8636], ["O", 0.4056, 0.5299, 0.7018], ["La", 0.8163, 0.9588, 0.7123], ["Al", 0.6929, 0.1375, 0.6377], ["Al", 0.2277, 0.7807, 0.258], ["O", 0.7044, 0.1469, 0.5644], ["O", 0.1176, 0.8492, 0.7566], ["La", 0.7377, 0.5316, 0.6586], ["O", 0.557, 0.1727, 0.4391], ["La", 0.8195, 0.8385, 0.4045], ["La", 0.0555, 0.2728, 0.3975], ["O", 0.9402, 0.2323, 0.7963], ["Al", 0.0563, 0.8967, 0.6097], ["Al", 0.6455, 0.8701, 0.2997], ["O", 0.5845, 0.1301, 0.8918], ["O", 0.4844, 0.646, 0.5039], ["La", 0.1365, 0.4538, 0.2623], ["La", 0.3126, 0.8029, 0.6107], ["O", 0.6369, 0.393, 0.7253], ["O", 0.3063, 0.9698, 0.3896], ["O", 0.6688, 0.1793, 0.2284], ["La", 0.2302, 0.0405, 0.3157], ["O", 0.9808, 0.2521, 0.4894], ["La", 0.4227, 0.5937, 0.3569], ["O", 0.2669, 0.6816, 0.2991], ["O", 0.55, 0.1596, 0.7994], ["La", 0.2019, 0.2358, 0.5181], ["Al", 0.1001, 0.2613, 0.7663], ["O", 0.1558, 0.6536, 0.2102], ["Al", 0.9637, 0.0761, 0.2951], ["O", 0.7103, 0.7258, 0.68], ["Al", 0.4673, 0.5075, 0.4656], ["Al", 0.5154, 0.4346, 0.5661], ["O", 0.081, 0.3503, 0.7135], ["O", 0.0499, 0.251, 0.5935], ["O", 0.8797, 0.9883, 0.5465], ["O", 0.7173, 0.9673, 0.4622], ["O", 0.8366, 0.7195, 0.4787], ["O", 0.989, 0.9873, 0.6427], ["Al", 0.5372, 0.6954, 0.6813], ["O", 0.9637, 0.7497, 0.5711], ["O", 0.8148, 0.3262, 0.6416], ["La", 0.4537, 0.3182, 0.7793], ["Al", 0.1764, 0.0252, 0.7656], ["O", 0.6863, 0.4364, 0.3415], ["La", 0.8478, 0.6445, 0.2853], ["O", 0.7125, 0.1181, 0.7098], ["La", 0.9175, 0.3688, 0.5587], ["O", 0.1029, 0.8033, 0.2936], ["Al", 0.9286, 0.0751, 0.6039], ["O", 0.1596, 0.8674, 0.6527], ["Al", 0.8119, 0.6339, 0.5366], ["La", 0.4808, 0.9797, 0.7356], ["La", 0.1117, 0.6502, 0.3681], ["O", 0.8166, 0.9144, 0.2859], ["O", 0.9065, 0.3904, 0.3937], ["O", 0.3445, 0.3679, 0.592], ["O", 0.3491, 0.7231, 0.4099], ["O", 0.2717, 0.0906, 0.8224], ["O", 0.6727, 0.5678, 0.2324], ["O", 0.6275, 0.8307, 0.3654], ["O", 0.4175, 0.8754, 0.5291], ["O", 0.9049, 0.6951, 0.3759], ["La", 0.7688, 0.4916, 0.4281], ["La", 0.8692, 0.3633, 0.7318], ["O", 0.2794, 0.4216, 0.4535], ["O", 0.3489, 0.953, 0.2446], ["O", 0.2663, 0.3743, 0.7916], ["O", 0.5503, 0.3135, 0.5971], ["La", 0.3004, 0.6098, 0.7698], ["O", 0.064, 0.5515, 0.7862], ["Al", 0.5166, 0.0685, 0.2632], ["O", 0.1657, 0.5686, 0.576], ["O", 0.4909, 0.1862, 0.3008], ["O", 0.4947, 0.0479, 0.64], ["O", 0.0059, 0.0339, 0.4562], ["O", 0.1035, 0.1138, 0.2523], ["La", 0.094, 0.8754, 0.4864], ["O", 0.1796, 0.4557, 0.3501], ["O", 0.2556, 0.7174, 0.6987], ["O", 0.7965, 0.4703, 0.5209], ["La", 0.2654, 0.6333, 0.4898], ["O", 0.4809, 0.3834, 0.5033], ["O", 0.3524, 0.4889, 0.2131], ["O", 0.1952, 0.0262, 0.5713], ["O", 0.3787, 0.837, 0.8087], ["Al", 0.109, 0.7473, 0.7057], ["O", 0.6642, 0.6025, 0.5734], ["La", 0.2211, 0.4516, 0.6417], ["O", 0.7657, 0.0195, 0.6329], ["O", 0.3291, 0.132, 0.7253], ["O", 0.9491, 0.5962, 0.6929], ["La", 0.3478, 0.1595, 0.6409], ["O", 0.5953, 0.0008, 0.3047], ["O", 0.3813, 0.254, 0.3786], ["O", 0.0945, 0.6801, 0.4587], ["Al", 0.5058, 0.3377, 0.33], ["Al", 0.3848, 0.136, 0.421], ["La", 0.5233, 0.1468, 0.5274], ["O", 0.4391, 0.4304, 0.2986], ["H", 0.667, 0.228, 0.1988], ["H", 0.3617, 0.5331, 0.181], ["H", 0.0917, 0.0965, 0.2169], ["H", 0.1141, 0.66, 0.1794], ["H", 0.6468, 0.1659, 0.9198], ["H", 0.9285, 0.2266, 0.8319], ["H", 0.059, 0.6341, 0.7951], ["H", 0.6091, 0.1753, 0.8292]]}, "structure_after_r2scan": {"lattice_angstrom": [[11.0, 0.0, 0.0], [-5.5, 9.526, 0.0], [0.0, 0.0, 26.656]], "sites_fractional": [["Mo", 0.148, 0.6645, 0.0509], ["S", 0.8132, 0.3304, 0.9925], ["S", 0.8144, 0.3313, 0.1097], ["Mo", 0.3145, 0.9987, 0.0511], ["S", 0.9807, 0.6647, 0.9927], ["S", 0.9806, 0.6641, 0.1096], ["Mo", 0.1478, 0.1649, 0.0511], ["S", 0.8145, 0.8316, 0.993], ["S", 0.8144, 0.8309, 0.1104], ["Mo", 0.3143, 0.4977, 0.051], ["S", 0.9803, 0.1638, 0.9927], ["S", 0.9815, 0.1654, 0.11], ["Mo", 0.4821, 0.8326, 0.0507], ["S", 0.1477, 0.4977, 0.9924], ["S", 0.1474, 0.4968, 0.1094], ["Mo", 0.4808, 0.3317, 0.0516], ["S", 0.1473, 0.9979, 0.9925], ["S", 0.1481, 0.9986, 0.11], ["Mo", 0.6485, 0.6646, 0.0514], ["S", 0.3145, 0.3313, 0.9925], ["S", 0.3138, 0.3312, 0.1099], ["Mo", 0.8141, 0.9976, 0.0519], ["S", 0.4819, 0.6646, 0.9926], ["S", 0.4817, 0.6662, 0.1091], ["Mo", 0.6472, 0.1642, 0.0515], ["S", 0.3145, 0.832, 0.992], ["S", 0.3155, 0.8323, 0.1091], ["Mo", 0.8136, 0.4974, 0.0511], ["S", 0.4809, 0.1659, 0.9931], ["S", 0.4805, 0.1644, 0.1102], ["Mo", 0.981, 0.8316, 0.0514], ["S", 0.6473, 0.4978, 0.9927], ["S", 0.6477, 0.4977, 0.1102], ["Mo", 0.9807, 0.3311, 0.0509], ["S", 0.6495, 0.9988, 0.9929], ["S", 0.647, 0.9978, 0.1104], ["La", 0.5147, 0.936, 0.4244], ["O", 0.9557, 0.4987, 0.2861], ["O", 0.5559, 0.7128, 0.2769], ["Al", 0.8889, 0.0648, 0.4888], ["La", 0.7849, 0.2878, 0.3171], ["O", 0.5836, 0.5851, 0.4127], ["O", 0.0614, 0.0608, 0.7564], ["O", 0.0711, 0.0929, 0.3497], ["O", 0.2887, 0.1118, 0.4823], ["O", 0.4738, 0.729, 0.6248], ["O", 0.5606, 0.8092, 0.7298], ["La", 0.631, 0.8338, 0.554], ["O", 0.9592, 0.2287, 0.2967], ["Al", 0.5246, 0.555, 0.2482], ["La", 0.3384, 0.9314, 0.8661], ["O", 0.4027, 0.5269, 0.7012], ["La", 0.8237, 0.948, 0.7112], ["Al", 0.6978, 0.1303, 0.639], ["Al", 0.2385, 0.7867, 0.257], ["O", 0.6982, 0.1388, 0.5667], ["O", 0.1183, 0.8187, 0.7641], ["La", 0.7383, 0.5193, 0.659], ["O", 0.547, 0.1623, 0.4476], ["La", 0.8014, 0.8315, 0.4036], ["La", 0.0658, 0.2753, 0.3981], ["O", 0.9455, 0.205, 0.7998], ["Al", 0.08, 0.9045, 0.6108], ["Al", 0.6553, 0.8837, 0.2994], ["O", 0.5536, 0.0782, 0.8962], ["O", 0.4841, 0.6514, 0.5037], ["La", 0.1376, 0.454, 0.2618], ["La", 0.3079, 0.8077, 0.6126], ["O", 0.5674, 0.3556, 0.7094], ["O", 0.2892, 0.9673, 0.3983], ["O", 0.6604, 0.2161, 0.2195], ["La", 0.2409, 0.0427, 0.3181], ["O", 0.9854, 0.2505, 0.4903], ["La", 0.4239, 0.6062, 0.3539], ["O", 0.2805, 0.6873, 0.297], ["O", 0.5922, 0.1777, 0.7978], ["La", 0.21, 0.2489, 0.5216], ["Al", 0.1037, 0.2367, 0.7682], ["O", 0.1718, 0.6631, 0.2069], ["Al", 0.9763, 0.0793, 0.2952], ["O", 0.7098, 0.716, 0.6796], ["Al", 0.4707, 0.516, 0.4643], ["Al", 0.5287, 0.4495, 0.5647], ["O", 0.0805, 0.3246, 0.7161], ["O", 0.0572, 0.2536, 0.5941], ["O", 0.898, 0.9932, 0.546], ["O", 0.7154, 0.959, 0.4683], ["O", 0.8347, 0.7208, 0.4774], ["O", 0.0085, 0.9946, 0.642], ["Al", 0.5378, 0.6907, 0.6809], ["O", 0.9903, 0.7777, 0.5637], ["O", 0.8187, 0.3192, 0.6448], ["La", 0.4481, 0.2899, 0.7843], ["Al", 0.176, 0.9955, 0.7687], ["O", 0.6956, 0.4404, 0.3429], ["La", 0.8524, 0.6486, 0.2876], ["O", 0.7212, 0.1055, 0.7104], ["La", 0.9106, 0.3597, 0.5594], ["O", 0.1114, 0.8043, 0.2928], ["Al", 0.9406, 0.076, 0.6041], ["O", 0.1252, 0.8203, 0.6565], ["Al", 0.8293, 0.6506, 0.537], ["La", 0.4914, 0.976, 0.7369], ["La", 0.1152, 0.6482, 0.3672], ["O", 0.8282, 0.9123, 0.2976], ["O", 0.9101, 0.3884, 0.3926], ["O", 0.358, 0.3859, 0.591], ["O", 0.3368, 0.7134, 0.4121], ["O", 0.2721, 0.0647, 0.8258], ["O", 0.6807, 0.5671, 0.23], ["O", 0.6165, 0.8555, 0.3653], ["O", 0.4073, 0.8714, 0.5252], ["O", 0.9122, 0.7047, 0.3775], ["La", 0.7862, 0.4989, 0.4305], ["La", 0.8793, 0.3413, 0.7364], ["O", 0.2809, 0.4229, 0.4546], ["O", 0.3562, 0.9596, 0.2421], ["O", 0.2711, 0.3505, 0.7925], ["O", 0.5673, 0.3314, 0.5968], ["La", 0.3066, 0.5945, 0.7701], ["O", 0.0722, 0.5262, 0.7939], ["Al", 0.5257, 0.0843, 0.2568], ["O", 0.1616, 0.5691, 0.578], ["O", 0.4983, 0.1893, 0.3017], ["O", 0.5029, 0.0485, 0.6441], ["O", 0.9947, 0.0284, 0.4488], ["O", 0.103, 0.0956, 0.2497], ["La", 0.093, 0.8742, 0.4751], ["O", 0.1824, 0.4576, 0.3474], ["O", 0.2383, 0.6824, 0.6993], ["O", 0.8152, 0.4864, 0.5244], ["La", 0.2528, 0.6234, 0.4928], ["O", 0.4928, 0.3969, 0.5021], ["O", 0.3666, 0.5063, 0.2125], ["O", 0.2492, 0.0288, 0.5848], ["O", 0.3856, 0.8242, 0.8096], ["Al", 0.0959, 0.7165, 0.7109], ["O", 0.68, 0.6175, 0.5738], ["La", 0.2208, 0.4551, 0.6426], ["O", 0.7757, 0.0161, 0.632], ["O", 0.3293, 0.0953, 0.7305], ["O", 0.9276, 0.5672, 0.7081], ["La", 0.3825, 0.1956, 0.6516], ["O", 0.627, 0.0232, 0.2868], ["O", 0.3939, 0.258, 0.3809], ["O", 0.0793, 0.6643, 0.4561], ["Al", 0.5146, 0.3424, 0.3318], ["Al", 0.3839, 0.14, 0.4261], ["La", 0.501, 0.1338, 0.536], ["O", 0.4496, 0.4354, 0.2989], ["H", 0.6496, 0.2918, 0.2066], ["H", 0.3783, 0.5834, 0.1918], ["H", 0.0831, 0.058, 0.2164], ["H", 0.1055, 0.6615, 0.183], ["H", 0.6429, 0.1485, 0.909], ["H", 0.9333, 0.1894, 0.8352], ["H", 0.0615, 0.6078, 0.7983], ["H", 0.6052, 0.1469, 0.8311]]}, "definitions": "The barrier for holes is the channel's valence edge less the insulator's, and that for electrons is the insulator's conduction edge less the channel's. By our own rule, the glass's valence edge passes over one filled level for every 20 anions, which in oxides usually puts it 0.2 to 0.7 eV under the highest, and with nitrogen can put it further. Its conduction edge passes over up to as many empty levels that are spread over fewer than ten atoms.", "run_times": ["r²SCAN and HSE06 on the channel in our DFT code, 2 runs (3 to 12 atoms): 8 to 30 s each on 16 vCPUs (AMD EPYC, Intel Xeon).", "melt, quench and vibrations of the glass with PET-MAD, 6 runs (100 atoms): 806 to 864 s each on 4 vCPUs (Intel Xeon).", "r²SCAN relaxation of the glass in our DFT code, 6 runs (100 atoms): 93 to 363 s each on 16 vCPUs (AMD EPYC, Intel Xeon).", "levels of the glass in our DFT code, once with HSE06 and twice with dielectric-dependent PBE0, 6 runs (100 atoms): 216 to 385 s each on 16 vCPUs (AMD EPYC).", "melt and quench of the film with PET-MAD, 16 runs (122 atoms): 1,519 to 2,433 s each on 4 vCPUs (AMD EPYC).", "relaxation of the sheet on the film with PET-MAD and D3, 16 runs (158 atoms): 473 to 673 s each on 4 vCPUs (AMD EPYC).", "r²SCAN+rVV10 relaxation of the stack in our DFT code, 16 runs (158 atoms): 81 to 330 s each on 16 vCPUs (AMD EPYC, Intel Xeon)."]}